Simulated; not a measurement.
{"formula": "HfZr3C4", "space_group": "Pm-3m", "property": "phonon-limited electrical resistivity", "method": {"name": "Harmonic phonons and their coupling to the electrons by linear response in PBEsol, with spin–orbit coupling, and then the Boltzmann equation, whose result our own script scales to the converged plasma energy", "program": "dft", "known_error": "In our tests on 16 heavy metals it gave 0.6 to 1.3 times the measured resistivities, and typically 0.85 times."}, "notes": ["Hf and Zr are ordered here on sites with like surroundings, over which a real sample may mix them at random. The resistivity is the ordered model's. Scattering by disorder is left out, and can far outweigh the phonons', so the disordered alloy's may be many times higher.", "The mesh of phonons stands for a supercell 14 Å wide. The electrons' smearing of 0.4 eV, with which the phonons were calculated, can hide a weak charge-density wave. For the sums over the Fermi surface, the phonons and their coupling were interpolated onto a much denser mesh.", "The wire is a square one along an edge of the cubic cell, whose walls scatter every electron diffusely. Wires in other directions may differ: in our two tests on cubic metals, they gave up to 7% more in NiAl, and about twice as much in ReO₃.", "In our tests on 19 superconductors, which were without spin–orbit coupling, λ in PBEsol missed the value inferred from experiment by a factor of 1.4 on average.", "It's in PBEsol since we don't run r²SCAN's linear response with spin–orbit coupling."], "caution": "Some of these results are doubtful; see the notes after them.", "structure": {"cell": {"a": 4.694}, "sites": [["Hf", "1a", 0, 0, 0], ["Zr", "3c", 0, 0.5, 0.5], ["C", "1b", 0.5, 0.5, 0.5], ["C", "3d", 0.5, 0, 0]], "relaxed_in": "r²SCAN", "starting_structure": "a calculated one from the Alexandria database"}, "values": {"resistivity_300K_microohm_cm": 16, "resistivity_rise_300K_percent_per_K": 0.52, "resistivity_77K_microohm_cm": 0.91, "resistivity_of_8nm_wire_along_best_of_three_axes_300K_microohm_cm": 47, "current_weighted_mean_free_path_300K_nm": 23, "drude_lifetime_300K_fs": 31, "electronic_thermal_conductivity_by_wiedemann_franz_300K_W_per_m_K": 44, "plasma_energy_eV": 3.1, "root_mean_square_fermi_speed_1e6_m_per_s": 0.6, "states_of_both_spins_at_fermi_level_per_eV_per_atom": 0.13, "electron_phonon_coupling_lambda": 0.16, "transport_electron_phonon_coupling": 0.19, "phonon_energy_below_which_half_of_the_transport_coupling_lies_meV": 58, "phonon_energy_below_which_half_of_the_resistivity_at_77K_lies_meV": 20}, "ground_state": {"method": "r²SCAN", "program": "dft", "energy_above_hull_meV_per_atom": 4, "magnetic_order": "none"}, "notes_on_the_results": {"notes": ["The values aren't for the structure given, but for the one to which it relaxes again in PBEsol without spin–orbit coupling, where its volume is 2.5% smaller.", "In μΩ cm, the resistivity is 1207 times the transport coupling, λ_tr, over the square of the plasma energy in eV, times 0.74 for how fully 300 K excites the phonons, and times 0.94 for the rest: the current favours the states that scatter least, and the bands change within kT of the Fermi level. The rise with temperature and the value at 77 K are by Ziman's formula, which at 77 K lay 10 to 80% above the full Boltzmann equation in our tests.", "The mean free path isn't scaled to the converged plasma energy, and its convergence with the mesh for the Fermi surface wasn't checked. With an eighth of the points on the mesh for the Fermi surface, the resistivity comes out 2% higher, and the wire's differs by 2%. The full mesh's density of states is within 3% of the converged one. The phonons' own mesh wasn't refined. The phonons were calculated directly at none of the wavevectors that would double the primitive cell, so an instability there could be missed."]}, "run_times": {"this_property": ["PBEsol single point, 2 runs (8 atoms): 3 s (5×5×5 k-mesh) and 7 s (864 k-points) on 4 vCPUs (Intel Xeon).", "PBEsol relaxation (8 atoms, 500 k-points, 4 steps): 7 s on 4 vCPUs (Intel Xeon 6975P-C).", "PBEsol+SOC DFPT electron–phonon coupling with its ground state, Boltzmann resistivity and Eliashberg equations (8 atoms, 6×6×6 k-mesh, 3×3×3 q-mesh, 18×18×18 fine k- and q-mesh): 10 min on 60 vCPUs (Intel Xeon).", "Together these used 10 vCPU-hours."]}}